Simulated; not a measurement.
{"formula": "LiGdPtSn", "space_group": "F-43m", "property": "effective masses", "method": {"name": "r²SCAN without spin–orbit coupling or phonons, as the bare bands' conductivity masses, averaged over each edge's carriers at 300 K", "program": "The DFT code and BoltzTraP2 26.3.1", "known_error": "We have no test on magnets, whose masses depend strongly on the functional."}, "notes": ["The distance to the next band is the least at one k-point, among the states within 0.1 eV of the edge.", "The masses are averaged over magnetic domains.", "Spin–orbit coupling on its heavy atoms can change the masses markedly.", "The moments are held in their order, which a real crystal may have lost at 300 K. Another order, even of nearly the same energy, can halve or double a heavy mass.", "The remaining notes are on the crystal's structure and ground state.", "In an intermetallic compound, boride, carbide or silicide of a transition metal, the gap in r²SCAN can be too wide as well as too narrow.", "r²SCAN can choose the wrong magnetic order, or give one to a crystal that really has none."], "values": {"electron_mass_mₑ": 0.9, "electron_density_of_states_mass_mₑ": 4.7, "effective_density_of_conduction_states_at_300_K_per_cm3": 2.5e+20, "distance_to_the_next_conduction_band_of_its_spin_eV": 0.54, "hole_mass_mₑ": 0.28, "hole_density_of_states_mass_mₑ": 1.4, "effective_density_of_valence_states_at_300_K_per_cm3": 4.2e+19, "distance_to_the_next_valence_band_of_its_spin_eV": 0.17}, "structure": {"cell": {"a": 6.743}, "sites": [["Li", "4a", 0, 0, 0], ["Gd", "4c", 0.25, 0.25, 0.25], ["Pt", "4b", 0.5, 0.5, 0.5], ["Sn", "4d", 0.75, 0.75, 0.75]], "relaxed_in": "r²SCAN", "starting_structure": "a calculated one from the Open Quantum Materials Database"}, "ground_state": {"method": "r²SCAN", "program": "dft", "energy_above_hull_meV_per_atom": 0, "magnetic_order": "antiferromagnetic"}, "notes_on_the_results": {"notes": ["The magnetic cell is twice as large as the crystal's primitive cell. That folds the bands, so the next band can be the same one, brought from another wavevector."]}, "run_times": {"this_property": ["r²SCAN single point with band energies, 2 runs (8 atoms, 256 k-points, spin-polarised): 23 s (bands at 2 k-points) and 35 s (bands at 48 k-points) on 4 vCPUs (Intel Xeon).", "r²SCAN single point with band energies, 5 runs (8 atoms, 256 k-points, spin-polarised): from 11 s (bands at 273 k-points) to 34 s (bands at 320 k-points) on 16 vCPUs, summing to 1.9 min.", "BoltzTraP2, band interpolation and Boltzmann transport (8 atoms, 8 bands, 783 irreducible k-points): 36 s on 4 vCPUs (AMD EPYC).", "Together these used 36 vCPU-minutes."]}}